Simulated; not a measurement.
{"formula": "Ag2GaSn", "space_group": "P4/mmm", "property": "plasma frequency and Fermi velocity", "method": {"name": "r²SCAN", "program": "The DFT code and BoltzTraP2 26.3.1", "known_error": "In our tests on 28 metals, its plasma frequencies missed the measured ones by 13% in the median and were mostly too high, most of all in the magnets Fe and FeSn, at 1.7 and 2.6 times the measured."}, "notes": ["BoltzTraP2 interpolated the bands from 612 irreducible k-points. The sums over the Fermi surface are at 300 K, without spin–orbit coupling. The plasma frequency is Drude's, unscreened. All electrons are taken to have one mean free path λ, which isn't calculated. Correlations that make electrons heavier are left out.", "The remaining notes are on the crystal's structure and ground state.", "r²SCAN puts grey tin, the reference for Sn, about 0.1 eV per atom too far below white tin, the metal (against the real difference in Mehl et al., arXiv:2010.07168). So a metal's formation energy can be about 0.1 eV too high for each Sn atom, as our fit to measured intermetallics also finds, with a wide scatter. That changes its energy above the hull only where elemental Sn is a competing phase."], "values": {"plasma_frequency_eV": 8.87, "rms_fermi_velocity_1e5_m_per_s": 13.9, "resistivity_times_mean_free_path_1e-16_ohm_m2": 8.99, "lowest_plasma_frequency_eV": 8.12, "highest_plasma_frequency_eV": 9.22, "resistivity_times_mean_free_path_along_best_axis_1e-16_ohm_m2": 8.3, "resistivity_times_mean_free_path_along_worst_axis_1e-16_ohm_m2": 10.8}, "structure": {"cell": {"a": 4.205, "c": 4.379}, "sites": [["Ag", "2e", 0, 0.5, 0.5], ["Ga", "1a", 0, 0, 0], ["Sn", "1c", 0.5, 0.5, 0]], "relaxed_in": "r²SCAN", "starting_structure": "a calculated one from the Alexandria database"}, "ground_state": {"method": "r²SCAN", "program": "dft", "energy_above_hull_meV_per_atom": 143, "magnetic_order": "none"}, "notes_on_the_results": {"notes": ["The plasma frequency is 9.22 eV in the ab plane and 8.12 along c, with a root mean square of 8.87. On their own k-mesh, these sums have 0.30 states per eV and atom at the Fermi level.", "The resistivity times λ is 8.30 × 10⁻¹⁶ Ω m² in the ab plane and 10.8 along c, with a harmonic mean of 8.99."]}, "run_times": {"this_property": ["r²SCAN single point with band energies, 5 runs (4 atoms, 588 k-points): from 12 s (bands at 100 k-points) to 26 s (bands at 612 k-points) on 4 vCPUs (Intel Xeon), summing to 82 s.", "BoltzTraP2, band interpolation and Boltzmann transport, 3 runs (4 atoms): from 9 s (6 bands, 612 irreducible k-points) to 12 s (5 bands, 100 irreducible k-points) on 4 vCPUs (AMD EPYC), summing to 31 s.", "Together these used 7.5 vCPU-minutes."]}}